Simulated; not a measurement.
{"formula": "Cs2MnO4", "space_group": "Cc", "property": "refractive index and optical absorption", "method": {"name": "r²SCAN+U by independent particles, moved to HSE06's gap, without excitons, local fields, phonons or spin–orbit coupling", "program": "dft", "known_error": "We have no test on magnets, and in our tests on 54 other crystals with direct gaps over 1.2 eV, it missed the refractive index measured below the gap by 3% on average."}, "notes": ["HSE06 can hold up moments and open a false gap in a compound that is really a metal, as many with one d electron or a mixed valence are.", "The onsets share the error of HSE06's gap. In our tests on 44 magnetic insulators of 3d metals, HSE06 missed the measured gap, mostly an edge of absorption, by 0.7 eV on average, and was usually too wide.", "Coordinates of k are in the reciprocal axes of the conventional cell.", "The remaining notes are on the crystal's structure and ground state.", "In our tests on oxides, the gap in r²SCAN with a U missed measured ones by 0.5 eV on average, and was about as often too wide as too narrow.", "r²SCAN+U can choose the wrong magnetic order, or give one to a crystal that really has none.", "With a U, an order of the d orbitals can distort a crystal far more than it really does."], "caution": "Some of these results are doubtful; see the notes after them.", "values": {"refractive_index_at_long_wavelengths": 1.85, "electronic_permittivity": 3.44, "refractive_index_at_589_nm": 2.18, "refractive_index_at_589_nm_by_polarisation": {"along b": 2.03, "at 33° from a": 2.17, "at 33° from c": 2.34}, "birefringence_at_long_wavelengths": 0.027, "birefringence_at_589_nm": 0.309, "abbe_number": null, "onset_of_direct_absorption_at_1_per_μm_eV": 2.11, "onset_above_band_gap_eV": 0.05, "onset_of_direct_absorption_at_10_per_μm_eV": 2.22, "direct_absorption_at_589_nm_per_μm": 0, "efficiency_of_an_ideal_solar_cell_0.5_μm_thick_by_direct_absorption_percent": 7.9}, "structure": {"cell": {"a": 6.215, "b": 11.536, "c": 8.376, "beta": 90.17}, "sites": [["Cs", "4a", 0, 0.03, 0], ["Cs", "4a", 0.0024, 0.3465, 0.8154], ["Mn", "4a", 0.0015, 0.3317, 0.2929], ["O", "4a", 0.0005, 0.3928, 0.4696], ["O", "4a", 0.0006, 0.1892, 0.3053], ["O", "4a", 0.2208, 0.375, 0.2023], ["O", "4a", 0.2841, 0.1284, 0.6963]], "relaxed_in": "r²SCAN+U (U = 1.7 eV on Mn)", "starting_structure": "a calculated one from the Materials Project"}, "ground_state": {"method": "r²SCAN+U", "program": "dft", "energy_above_hull_meV_per_atom": 33, "magnetic_order": "ferromagnetic", "kind_of_order_is_decided_in_this_method": false}, "notes_on_the_results": {"notes": ["Every transition is moved up by 1.55 eV, which makes the least direct gap 2.11 eV, as in HSE06. The band gap in HSE06 is 2.06 eV, and without phonons nothing is absorbed between the two.", "The transition across r²SCAN+U's least direct gap, at a point near k = (0.42, 0, 0.37), is weak: its Kane energy 2|p|²/m is 0.02 eV, as a mean over polarisations. No transition at that point up to 3.0 eV higher has a mean Kane energy of 1 eV.", "The polarisations' onsets lie close together: their spread, from where one reaches 1 per μm to where all do, is 0.02 eV.", "Up to 9 eV, the mean ε₂, smoothed by 0.1 eV, has 7 peaks, of which the lowest in energy and the most prominent are 1.1 at 2.2 eV, 3.3 at 3.9 eV, 2.9 at 6.1 eV and 4.4 at 7.8 eV.", "The mean index doesn't rise from 656 nm to 486, where it is 1.96 and 1.83, so it has no Abbe number.", "Sunlight (AM1.5G) offers 13.3 mA/cm² above the band gap of 2.06 eV, of which a film 500 nm thick on a mirror, with no reflection at its front, absorbs 5.0 by direct transitions. With only the radiative loss of a perfect absorber with that gap, a film's efficiency would be 7.9%. That is as uncertain as the absorption near the edge.", "The shift exceeds the gap that it corrects, so the strength of the absorption near the edge is uncertain. Where that absorption is strong, the index is uncertain too, even at long wavelengths. In a magnet one shift for all transitions is crude, and those within an ion's own shell, which colour many such crystals, are missing.", "The remaining notes are on the crystal's structure and ground state.", "The crystal's structure is within 0.1 Å of space group Cmc2_1.", "The crystal's relaxation began in space group Cmc2_1 with 14 atoms in the primitive cell, and didn't keep that symmetry.", "The crystal lies 33 meV per atom above another structure of this formula, a measured one (COD 1536861) in space group Pnma.", "The magnetic order is undecided, since the lowest states are too close to rank with confidence.", "The gap depends on the order: in r²SCAN+U and on the same k-points, another state, with opposed spins and no net moment, has a gap that is 0.05 eV wider."]}, "run_times": {"this_property": ["HSE06 single point with band energies (14 atoms, 24 k-points, bands at 4 k-points, spin-polarised): 90 s on 16 vCPUs (Intel Xeon).", "r²SCAN+U single point with independent-particle optics (14 atoms, 144 k-points, 72-point k-mesh for the optics, 125 bands, k·p interpolation between the k-points, spin-polarised): 93 s on 16 vCPUs (Intel Xeon).", "r²SCAN+U single point with independent-particle optics (14 atoms, 144 k-points, 1 k-point for the optics, 31 empty bands, spin-polarised): 2.2 min on 16 vCPUs (Intel Xeon).", "Together these used 85 vCPU-minutes."]}}